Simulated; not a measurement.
{"material": "CaHf₀.₇₅Ti₀.₂₅O₃/KNbO₃ on CaHf₀.₇₅Ti₀.₂₅O₃(001)", "family": "junctions of perovskite oxides", "design": {"substrate": "CaHf0.75Ti0.25O3", "face": "001", "first": "CaHf0.75Ti0.25O3", "second": "KNbO3"}, "junction": "CaHf₀.₇₅Ti₀.₂₅O₃/KNbO₃ on CaHf₀.₇₅Ti₀.₂₅O₃(001)", "structure": "perovskite", "substrate": "CaHf₀.₇₅Ti₀.₂₅O₃", "face": "(001)", "method": {"program": "dft", "version": "0.2.0 for most permittivities and relaxations of superlattices", "settings": "PAW at 520 eV. Each layer is relaxed in r²SCAN as a strained bulk crystal. Its band edges are those of a dielectric-dependent hybrid, which is PBE0 with its share of exact exchange set once to the inverse of the layer's electronic permittivity in r²SCAN. r²SCAN adds the shifts from a finer k-mesh and from spin–orbit coupling. The potentials at the atoms of an r²SCAN superlattice line up the two layers, whose middles are held while the interfaces relax, and the barriers are the mean of its two interfaces'."}, "check_against_measurements": {"summary": "The barrier for holes was compared with five measured junctions (Schafranek et al., 2011; Treske et al., 2015; Baniecki et al., 2017; Kim et al., 2019; Hoffmann et al., 2026), which are too few for a verdict. Two of the five are photoemission values that their authors think 0.3 and 0.4 eV too small, and two more junctions were left out since laboratories disagree. Its mean error was 0.58 eV in a value, more than the measured values' mean size of 0.34 eV, and 0.43 eV in a change between two junctions, which beats predicting no change (0.73 eV) only through one of the five. Two barriers calculated as 1.1 eV were measured as 0.16 and 0.30 eV, and one calculated as −0.54 eV as 0.15 eV. HSE06, which hadn't been chosen beforehand, did better on the same five, with 0.37 eV in a value and 0.16 eV in a change. The barrier for electrons did worse than predicting no change, with a mean error of 1.2 eV on six junctions, whose values were derived from valence offsets and gaps, or from tunnelling fits that their authors call underestimates (Kim et al., 2017 and 2019; Cho et al., 2021). Alloys and the gaps are unchecked.", "properties": {"barrier for holes": {"bar": "missed, with too few cases, an error in a change of 0.43 eV, against a bar of 0.35 and 0.73 for predicting no change, and an error in a value of 0.58 eV, against a bar of 0.17", "least_change_taken_as_resolved": "0.75 eV"}}, "failed": {"barrier for electrons": "an error in a change of 0.83 eV, against a bar of 0.13 and 0.27 for predicting no change"}}, "warnings": "An alloy is one small ordered cell, the interfaces are undoped, and the atoms don't vibrate. Whether a layer could be grown, or would relax its strain, separate or take another structure, is untested. Each bulk layer keeps a centre of inversion, so a ferroelectric is calculated unpolarised. The superlattice's free planes can polarise. In five junctions with a titanate, barring their moves in the plane changed the r²SCAN line-up by up to 0.05 eV. Relaxed in the DFT code's r²SCAN, eleven alloys' lattice constants lay from 0.1% below to 0.8% above the interpolated ones, so an alloy's strains can be out by that much. Two B cations in equal amounts are in rock-salt order, whose gap may be far from a random alloy's. The layers share an AO plane at one interface and a BO₂ plane at the other, and the barriers are the mean of the two. Those planes leave no charge even where the cations' valences differ, so any electron gas is left out.", "definitions": "The barrier for electrons is the second layer's conduction edge less the first's, and that for holes is the first's valence edge less the second's. Of the four methods, the last is the result, and the only one that the check against measurements speaks of. The substrate only sets the lattice in the plane. Strain is positive under tension, against a lattice that in an alloy is interpolated linearly between calculated ones.", "barriers_from_the_first_layer_into_the_second_eV": {"r²SCAN": {"electrons": -1.367, "holes": -0.024}, "HSE06": {"electrons": -1.668, "holes": -0.041}, "dielectric-dependent hybrid": {"electrons": -1.776, "holes": -0.325}, "that hybrid with spin–orbit coupling": {"electrons": -1.812, "holes": -0.31}}, "calculated_alignment": "straddling (type I)", "layers": [{"material": "CaHf₀.₇₅Ti₀.₂₅O₃", "is_an_ordered_model_of_an_alloy": true, "strains_along_the_cell_vectors_in_the_plane_percent": [0.0, 0.0], "principal_strains_in_the_plane_percent": [0.0, 0.0], "strain_along_the_growth_percent": 0.06, "mean_bonds_A": {"Hf–O": 2.074, "Ti–O": 1.984}, "mean_B_O_B_angles_degrees": {"in the plane": 148.7, "across the plane": 147.9}, "electronic_permittivity_r2scan": 4.42, "share_of_exact_exchange": 0.226, "orbitals_of_the_edges_r2scan": {"valence": {"O 2p": 0.983, "Hf 5p": 0.007, "Hf 4f": 0.008}, "conduction": {"O 2p": 0.036, "Hf 5d": 0.185, "Ti 3d": 0.774}}, "gap_eV": {"r²SCAN": 3.37, "HSE06": 4.576, "dielectric-dependent hybrid": 5.087, "that hybrid with spin–orbit coupling": 5.063}, "structure_before_relaxing_A": {"symbols": ["O", "O", "O", "O", "O", "O", "O", "O", "O", "O", "O", "O", "Hf", "Hf", "Hf", "Ti", "Ca", "Ca", "Ca", "Ca"], "cell": [[5.581, 0.0, 0.0], [0.0, 5.581, 0.0], [0.0, 0.0, 7.893]], "positions": [[1.255725, 1.534775, -0.197318], [4.046225, 1.255725, 0.197318], [1.534775, 4.325275, -0.197318], [4.325275, 4.046225, 0.197318], [0.27906, 0.0, 1.97325], [2.51144, 2.7905, 1.97325], [1.255725, 1.534775, 4.143818], [4.046225, 1.255725, 3.749182], [1.534775, 4.325275, 4.143818], [4.325275, 4.046225, 3.749182], [-0.27906, 0.0, 5.91975], [3.06956, 2.7905, 5.91975], [0.0, 0.0, 0.0], [2.7905, 2.7905, 0.0], [0.0, 0.0, 3.9465], [2.7905, 2.7905, 3.9465], [2.7905, 0.0, 1.97325], [0.0, 2.7905, 1.97325], [2.7905, 0.0, 5.91975], [0.0, 2.7905, 5.91975]]}, "structure_after_relaxing_A": {"symbols": ["O", "O", "O", "O", "O", "O", "O", "O", "O", "O", "O", "O", "Hf", "Hf", "Hf", "Ti", "Ca", "Ca", "Ca", "Ca"], "cell": [[5.581, 0.0, 0.0], [0.0, 5.581, 0.0], [0.013885, 0.050925, 7.897583]], "positions": [[1.103027, 1.7512, 7.467252], [3.878329, 1.092755, 0.417528], [1.716556, 4.539171, 7.480054], [4.491858, 3.880726, 0.430331], [0.56008, 0.206214, 1.981086], [2.273006, 2.971693, 2.039629], [1.214842, 1.684885, 4.33358], [3.920847, 1.224883, 3.571601], [1.674038, 4.407043, 4.325982], [4.380043, 3.947041, 3.564003], [5.034805, -0.155288, 5.916497], [3.321879, 2.660233, 5.857954], [0.0, 0.0, 0.0], [2.7905, 2.7905, 0.0], [0.006942, 0.025463, 3.948791], [2.797442, 2.815963, 3.948791], [2.844438, -0.247578, 2.036671], [-0.05052, 2.572146, 2.030655], [2.750447, 0.298504, 5.860912], [0.064405, 3.05978, 5.866928]]}}, {"material": "KNbO₃", "is_an_ordered_model_of_an_alloy": false, "strains_along_the_cell_vectors_in_the_plane_percent": [-1.26, -1.26], "principal_strains_in_the_plane_percent": [-1.26, -1.26], "strain_along_the_growth_percent": 0.49, "mean_bonds_A": {"Nb–O": 1.985}, "mean_B_O_B_angles_degrees": {"in the plane": 179.9, "across the plane": 179.9}, "electronic_permittivity_r2scan": 5.67, "share_of_exact_exchange": 0.176, "orbitals_of_the_edges_r2scan": {"valence": {"O 2p": 1.0}, "conduction": {"Nb 4d": 1.0}}, "gap_eV": {"r²SCAN": 1.98, "HSE06": 2.867, "dielectric-dependent hybrid": 2.986, "that hybrid with spin–orbit coupling": 2.941}, "structure_before_relaxing_A": {"symbols": ["O", "O", "O", "O", "O", "O", "O", "O", "O", "O", "O", "O", "Nb", "Nb", "Nb", "Nb", "K", "K", "K", "K"], "cell": [[5.581, 0.0, 0.0], [0.0, 5.581, 0.0], [0.0, 0.0, 8.052849]], "positions": [[1.255725, 1.534775, -0.20135], [4.046225, 1.255725, 0.20135], [1.534775, 4.325275, -0.20135], [4.325275, 4.046225, 0.20135], [0.27901, 0.0, 2.013212], [2.51149, 2.7905, 2.013212], [1.255725, 1.534775, 4.227774], [4.046225, 1.255725, 3.825075], [1.534775, 4.325275, 4.227774], [4.325275, 4.046225, 3.825075], [-0.27901, 0.0, 6.039637], [3.06951, 2.7905, 6.039637], [0.0, 0.0, 0.0], [2.7905, 2.7905, 0.0], [0.0, 0.0, 4.026424], [2.7905, 2.7905, 4.026424], [2.7905, 0.0, 2.013212], [0.0, 2.7905, 2.013212], [2.7905, 0.0, 6.039637], [0.0, 2.7905, 6.039637]]}, "structure_after_relaxing_A": {"symbols": ["O", "O", "O", "O", "O", "O", "O", "O", "O", "O", "O", "O", "Nb", "Nb", "Nb", "Nb", "K", "K", "K", "K"], "cell": [[5.581, 0.0, 0.0], [0.0, 5.581, 0.0], [0.0, 0.0, 8.031094]], "positions": [[1.394107, 1.396377, 8.030353], [4.184607, 1.394123, 0.00074], [1.396393, 4.186877, 8.030353], [4.186893, 4.184623, 0.00074], [0.000875, 0.000122, 2.007773], [2.789625, 2.790622, 2.007773], [1.394107, 1.396377, 4.016287], [4.184607, 1.394123, 4.014807], [1.396393, 4.186877, 4.016287], [4.186893, 4.184623, 4.014807], [5.580125, -0.000122, 6.02332], [2.791375, 2.790378, 6.02332], [0.0, -0.0, 0.0], [2.7905, 2.7905, 0.0], [0.0, -0.0, 4.015547], [2.7905, 2.7905, 4.015547], [2.790461, 1.5e-05, 2.007773], [3.9e-05, 2.790515, 2.007773], [2.790539, -1.5e-05, 6.02332], [-3.9e-05, 2.790485, 6.02332]]}}], "superlattice": {"thicknesses_A": {"CaHf₀.₇₅Ti₀.₂₅O₃": 21.7, "KNbO₃": 26.1}, "atoms_held": [1, 3, 6, 8, 11, 14, 17, 20, 23, 26, 29, 31, 34, 36, 39, 42, 45, 48, 51, 53, 56, 59, 63, 66, 70, 73, 76, 79, 82, 85, 89, 92, 95, 98, 102, 105, 108, 111, 115, 118], "structure_before_relaxing_A": {"symbols": ["O", "O", "O", "O", "O", "O", "O", "O", "O", "O", "O", "O", "O", "O", "O", "O", "O", "O", "O", "O", "O", "O", "O", "O", "O", "O", "O", "O", "O", "O", "O", "O", "O", "Hf", "Hf", "Hf", "Hf", "Hf", "Hf", "Hf", "Hf", "Ti", "Ti", "Ti", "Ca", "Ca", "Ca", "Ca", "Ca", "Ca", "Ca", "Ca", "Ca", "Ca", "Ca", "O", "O", "O", "O", "O", "O", "O", "O", "O", "O", "O", "O", "O", "O", "O", "O", "O", "O", "O", "O", "O", "O", "O", "O", "O", "O", "O", "O", "O", "O", "O", "O", "O", "O", "O", "O", "O", "O", "O", "Nb", "Nb", "Nb", "Nb", "Nb", "Nb", "Nb", "Nb", "Nb", "Nb", "Nb", "Nb", "Nb", "K", "K", "K", "K", "K", "K", "K", "K", "K", "K", "K", "K", "K"], "cell": [[5.581, 0.0, 0.0], [0.0, 5.581, 0.0], [0.038184, 0.140044, 47.819409]], "positions": [[1.127326, 1.840318, 47.389078], [1.103027, 1.7512, 7.467252], [1.116912, 1.802125, 15.364835], [3.892214, 1.14368, 8.315111], [3.906099, 1.194605, 16.212694], [1.740855, 4.628289, 47.40188], [1.716556, 4.539171, 7.480054], [1.730441, 4.590096, 15.377637], [4.505743, 3.931651, 8.327914], [4.519628, 3.982576, 16.225497], [0.56008, 0.206214, 1.981086], [0.573965, 0.257139, 9.878669], [0.58785, 0.308064, 17.776252], [2.273006, 2.971693, 2.039629], [2.286891, 3.022618, 9.937212], [2.300776, 3.073543, 17.834795], [1.214842, 1.684885, 4.33358], [1.228727, 1.73581, 12.231163], [1.242612, 1.786735, 20.128746], [3.920847, 1.224883, 3.571601], [3.934732, 1.275808, 11.469184], [3.948617, 1.326733, 19.366767], [1.674038, 4.407043, 4.325982], [1.687923, 4.457968, 12.223565], [1.701808, 4.508893, 20.121148], [4.380043, 3.947041, 3.564003], [4.393928, 3.997966, 11.461586], [4.407813, 4.048891, 19.359169], [5.034805, 5.425712, 5.916497], [5.04869, 5.476637, 13.81408], [3.321879, 2.660233, 5.857954], [3.335764, 2.711158, 13.755537], [3.349649, 2.762083, 21.65312], [0.0, -0.0, 0.0], [0.013885, 0.050925, 7.897583], [0.02777, 0.10185, 15.795166], [2.804385, 2.841425, 7.897583], [2.81827, 2.89235, 15.795166], [0.006942, 0.025463, 3.948791], [0.020827, 0.076388, 11.846374], [0.034712, 0.127313, 19.743957], [2.797442, 2.815963, 3.948791], [2.811327, 2.866888, 11.846374], [2.825212, 2.917813, 19.743957], [2.844438, 5.333422, 2.036671], [2.858323, 5.384347, 9.934254], [2.872208, 5.435272, 17.831837], [5.53048, 2.572146, 2.030655], [5.544365, 2.623071, 9.928238], [5.55825, 2.673996, 17.825821], [2.750447, 0.298504, 5.860912], [2.764332, 0.349429, 13.758495], [0.064405, 3.05978, 5.866928], [0.07829, 3.110705, 13.764511], [0.092175, 3.16163, 21.662094], [1.432291, 1.536421, 23.725386], [1.432291, 1.536421, 31.75648], [1.432291, 1.536421, 39.787574], [4.222791, 1.534167, 23.726867], [4.222791, 1.534167, 31.757961], [4.222791, 1.534167, 39.789055], [4.184607, 1.394123, 0.00074], [1.434577, 4.326921, 23.725386], [1.434577, 4.326921, 31.75648], [1.434577, 4.326921, 39.787574], [4.225077, 4.324667, 23.726867], [4.225077, 4.324667, 31.757961], [4.225077, 4.324667, 39.789055], [4.186893, 4.184623, 0.00074], [0.039059, 0.140166, 25.7339], [0.039059, 0.140166, 33.764994], [0.039059, 0.140166, 41.796088], [2.827809, 2.930666, 25.7339], [2.827809, 2.930666, 33.764994], [2.827809, 2.930666, 41.796088], [1.432291, 1.536421, 27.742414], [1.432291, 1.536421, 35.773508], [1.432291, 1.536421, 43.804602], [4.222791, 1.534167, 27.740934], [4.222791, 1.534167, 35.772028], [4.222791, 1.534167, 43.803122], [1.434577, 4.326921, 27.742414], [1.434577, 4.326921, 35.773508], [1.434577, 4.326921, 43.804602], [4.225077, 4.324667, 27.740934], [4.225077, 4.324667, 35.772028], [4.225077, 4.324667, 43.803122], [0.037309, 0.139922, 21.718353], [0.037309, 0.139922, 29.749447], [0.037309, 0.139922, 37.780541], [0.037309, 0.139922, 45.811635], [2.829559, 2.930422, 29.749447], [2.829559, 2.930422, 37.780541], [2.829559, 2.930422, 45.811635], [0.038184, 0.140044, 23.726127], [0.038184, 0.140044, 31.757221], [0.038184, 0.140044, 39.788315], [2.828684, 2.930544, 23.726127], [2.828684, 2.930544, 31.757221], [2.828684, 2.930544, 39.788315], [2.7905, 2.7905, 0.0], [0.038184, 0.140044, 27.741674], [0.038184, 0.140044, 35.772768], [0.038184, 0.140044, 43.803862], [2.828684, 2.930544, 27.741674], [2.828684, 2.930544, 35.772768], [2.828684, 2.930544, 43.803862], [2.828645, 0.140059, 25.7339], [2.828645, 0.140059, 33.764994], [2.828645, 0.140059, 41.796088], [0.038223, 2.930559, 25.7339], [0.038223, 2.930559, 33.764994], [0.038223, 2.930559, 41.796088], [2.828723, 0.140029, 21.718353], [2.828723, 0.140029, 29.749447], [2.828723, 0.140029, 37.780541], [2.828723, 0.140029, 45.811635], [0.038145, 2.930529, 29.749447], [0.038145, 2.930529, 37.780541], [0.038145, 2.930529, 45.811635]]}, "structure_after_relaxing_A": {"symbols": ["O", "O", "O", "O", "O", "O", "O", "O", "O", "O", "O", "O", "O", "O", "O", "O", "O", "O", "O", "O", "O", "O", "O", "O", "O", "O", "O", "O", "O", "O", "O", "O", "O", "Hf", "Hf", "Hf", "Hf", "Hf", "Hf", "Hf", "Hf", "Ti", "Ti", "Ti", "Ca", "Ca", "Ca", "Ca", "Ca", "Ca", "Ca", "Ca", "Ca", "Ca", "Ca", "O", "O", "O", "O", "O", "O", "O", "O", "O", "O", "O", "O", "O", "O", "O", "O", "O", "O", "O", "O", "O", "O", "O", "O", "O", "O", "O", "O", "O", "O", "O", "O", "O", "O", "O", "O", "O", "O", "O", "Nb", "Nb", "Nb", "Nb", "Nb", "Nb", "Nb", "Nb", "Nb", "Nb", "Nb", "Nb", "Nb", "K", "K", "K", "K", "K", "K", "K", "K", "K", "K", "K", "K", "K"], "cell": [[5.581, 0.0, 0.0], [0.0, 5.581, 0.0], [0.038184, 0.140044, 47.819409]], "positions": [[1.197767, 1.860328, 47.753485], [1.103027, 1.7512, 7.467252], [1.119947, 1.793346, 15.338628], [3.892214, 1.14368, 8.315111], [3.879566, 1.185853, 16.197485], [1.743144, 4.585851, 47.776601], [1.716556, 4.539171, 7.480054], [1.715623, 4.588497, 15.390652], [4.505743, 3.931651, 8.327914], [4.507007, 3.987664, 16.248073], [0.471247, 0.177464, 2.005073], [0.573965, 0.257139, 9.878669], [0.550014, 0.348244, 17.78373], [2.356683, 2.922317, 2.05], [2.286891, 3.022618, 9.937212], [2.299832, 3.030028, 17.809598], [1.19914, 1.67974, 4.331037], [1.228727, 1.73581, 12.231163], [1.140223, 1.859925, 20.085525], [3.887258, 1.187337, 3.602207], [3.934732, 1.275808, 11.469184], [3.931638, 1.391945, 19.387118], [1.674785, 4.400371, 4.30644], [1.687923, 4.457968, 12.223565], [1.576956, 4.440975, 19.932155], [4.395814, 3.912591, 3.586856], [4.393928, 3.997966, 11.461586], [4.312509, 4.113606, 19.45138], [5.022636, 5.410957, 5.930323], [5.04869, 5.476637, 13.81408], [3.322644, 2.654203, 5.864927], [3.335764, 2.711158, 13.755537], [3.149018, 2.93044, 21.760659], [0.006467, -0.020574, 0.019093], [0.013885, 0.050925, 7.897583], [0.013345, 0.117112, 15.800388], [2.804385, 2.841425, 7.897583], [2.816324, 2.893826, 15.767718], [-0.008596, 0.029898, 3.970689], [0.020827, 0.076388, 11.846374], [0.007156, 0.142567, 19.748145], [2.822723, 2.812036, 3.961912], [2.811327, 2.866888, 11.846374], [2.705779, 2.901177, 19.663232], [2.799433, 5.339694, 2.016972], [2.858323, 5.384347, 9.934254], [2.840393, 5.454077, 17.848046], [5.556947, 2.59278, 2.0002], [5.544365, 2.623071, 9.928238], [5.516046, 2.723853, 17.905382], [2.743832, 0.29605, 5.852497], [2.764332, 0.349429, 13.758495], [0.068693, 3.058664, 5.863209], [0.07829, 3.110705, 13.764511], [0.035289, 3.154853, 21.698355], [1.299047, 1.644031, 23.525491], [1.432291, 1.536421, 31.75648], [1.426208, 1.580335, 39.780628], [4.113225, 1.411561, 23.817806], [4.222791, 1.534167, 31.757961], [4.233418, 1.579921, 39.793033], [3.943185, 1.246398, 0.375981], [1.481483, 4.338953, 23.606445], [1.434577, 4.326921, 31.75648], [1.450417, 4.364532, 39.778902], [4.337059, 4.191917, 23.832985], [4.225077, 4.324667, 31.757961], [4.211625, 4.364162, 39.791997], [4.369286, 3.969144, 0.395829], [0.12609, 0.147548, 25.723224], [0.039059, 0.140166, 33.764994], [0.060819, 0.15091, 41.77474], [2.774618, 2.91484, 25.751812], [2.827809, 2.930666, 33.764994], [2.811517, 2.945326, 41.804829], [1.429969, 1.555519, 27.773901], [1.432291, 1.536421, 35.773508], [1.451559, 1.526668, 43.827223], [4.247618, 1.559842, 27.725359], [4.222791, 1.534167, 35.772028], [4.219462, 1.531355, 43.757064], [1.447692, 4.353393, 27.76772], [1.434577, 4.326921, 35.773508], [1.434245, 4.310912, 43.829787], [4.224994, 4.359074, 27.716496], [4.225077, 4.324667, 35.772028], [4.234837, 4.315653, 43.758897], [-0.168135, -0.022375, 21.812808], [0.030717, 0.141137, 29.749141], [0.037309, 0.139922, 37.780541], [-0.046573, 0.143123, 45.759802], [2.843902, 2.935595, 29.760744], [2.829559, 2.930422, 37.780541], [2.944927, 2.935136, 45.856191], [0.022842, 0.236798, 23.761981], [0.038184, 0.140044, 31.757221], [0.040785, 0.073576, 39.801177], [2.869959, 3.013063, 23.65247], [2.828684, 2.930544, 31.757221], [2.82863, 2.8671, 39.763318], [2.734213, 2.780437, 0.007563], [0.049459, 0.062477, 27.775039], [0.038184, 0.140044, 35.772768], [0.037486, 0.238881, 43.821621], [2.831438, 2.847881, 27.70837], [2.828684, 2.930544, 35.772768], [2.840349, 3.026213, 43.765553], [2.836161, 0.115088, 25.75842], [2.828645, 0.140059, 33.764994], [2.830921, 0.157413, 41.78473], [0.054871, 2.927997, 25.762597], [0.038223, 2.930559, 33.764994], [0.04304, 2.943614, 41.784757], [2.794563, 0.225338, 21.707862], [2.833849, 0.123365, 29.758136], [2.828723, 0.140029, 37.780541], [2.826992, 0.197276, 45.764104], [0.040503, 2.912554, 29.758122], [0.038145, 2.930529, 37.780541], [0.039163, 2.9911, 45.757775]]}}, "run_times": ["r²SCAN relaxation of a strained layer in the DFT code, 4 runs (20 atoms): 24 to 91 s each on 16 vCPUs (Intel Xeon).", "r²SCAN bands and permittivity of a strained layer in the DFT code, 2 runs (20 atoms): 84 to 88 s each on 16 vCPUs (AMD EPYC, Intel Xeon).", "r²SCAN, HSE06, dielectric-dependent hybrid and spin–orbit levels of a strained layer in the DFT code, 2 runs (20 atoms): 170 to 172 s each on 16 vCPUs (AMD EPYC, Intel Xeon).", "r²SCAN relaxation of the superlattice (120 atoms): 605 s on 16 vCPUs (Intel Xeon)."]}